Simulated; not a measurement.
{"formula": "LaY2In9", "space_group": "P4/mmm", "property": "electric field gradients and quadrupole couplings", "method": {"name": "r²SCAN", "program": "dft", "known_error": "In our tests on 74 crystals, 83 quadrupole couplings of various elements lay typically 10% from the measured ones, and within 25% four times in five, though small ones can be far off."}, "notes": ["The gradients are for atoms at rest. Vzz is the tensor's principal value of largest size. A coupling is the size of eQVzz/h, for the isotope's tabulated quadrupole moment Q (Stone, IAEA, INDC(NDS)-0833, 2021). A site's number counts its element's sites in the structure's order.", "Spin–orbit coupling is left out, which can move the gradients at and beside In. In our tests it moved some heavy elements' by next to nothing, and Bi's in Bi₂Se₃ by over half."], "caution": "Some of these results are doubtful; see the notes after them.", "values": {"sites": {"La": {"Vzz_1e21_V_per_m2": 2.75, "asymmetry": 0.0, "isotope": "139La", "quadrupole_coupling_size_MHz": 13.7, "highest_NQR_line_MHz": 2.94}, "Y": {"Vzz_1e21_V_per_m2": -0.87, "asymmetry": 0.0}, "In1": {"Vzz_1e21_V_per_m2": 11.8, "asymmetry": 0.0, "Vzz_axis": "along c", "isotope": "115In", "quadrupole_coupling_size_MHz": 221, "highest_NQR_line_MHz": 36.8}, "In2": {"Vzz_1e21_V_per_m2": 12.7, "asymmetry": 0.11, "Vzz_axis": "at right angles to c", "isotope": "115In", "quadrupole_coupling_size_MHz": 236, "highest_NQR_line_MHz": 39.4}, "In3": {"Vzz_1e21_V_per_m2": 11.5, "asymmetry": 0.0, "Vzz_axis": "along c", "isotope": "115In", "quadrupole_coupling_size_MHz": 215, "highest_NQR_line_MHz": 35.8}, "In4": {"Vzz_1e21_V_per_m2": 11.5, "asymmetry": 0.05, "Vzz_axis": "at right angles to c", "isotope": "115In", "quadrupole_coupling_size_MHz": 215, "highest_NQR_line_MHz": 35.9}}}, "structure": {"cell": {"a": 4.67, "c": 13.976}, "sites": [["La", "1a", 0, 0, 0], ["Y", "2g", 0, 0, 0.3379], ["In", "1c", 0.5, 0.5, 0], ["In", "2e", 0, 0.5, 0.5], ["In", "2h", 0.5, 0.5, 0.3353], ["In", "4i", 0, 0.5, 0.1734]], "relaxed_in": "r²SCAN", "starting_structure": "a calculated one from the Alexandria database"}, "ground_state": {"method": "r²SCAN", "program": "dft", "energy_above_hull_meV_per_atom": 2, "magnetic_order": "none"}, "notes_on_the_results": {"notes": ["By Löwdin's projections, In1's p orbital along the axis of Vzz holds 0.53 electrons, and the two across it 0.68 each on average; In2's p orbital along the axis of Vzz holds 0.55 electrons, and the two across it 0.73 each on average; In4's p orbital along the axis of Vzz holds 0.55 electrons, and the two across it 0.71 each on average. These counts move charge from anions to cations, so they compare only between sites with like neighbours, and to about 0.03 electron. In our tests an imbalance of under 0.2 electron followed the gradient poorly.", "At La and Y, a coarser mesh of k-points may change the gradient by up to a quarter, or by 0.04 × 10²¹ V/m² where it is small."]}, "run_times": {"this_property": ["r²SCAN single point with electric field gradients (12 atoms, 588 k-points): 12 s on 16 vCPUs (AMD EPYC).", "r²SCAN single point with electric field gradients (12 atoms, 288 k-points): 20 s on 4 vCPUs (AMD EPYC).", "r²SCAN single point (12 atoms, 288 k-points): 34 s on 4 vCPUs (AMD EPYC).", "Together these used 6.8 vCPU-minutes."]}}